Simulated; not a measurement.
{"material": "amorphous Ho₂O₃ on monolayer WSe₂", "family": "amorphous insulators on monolayer channels", "design": {"channel": "WSe2", "host": "Ho", "guest": null, "share": 0.4, "nitrogen": 0}, "what": "one periodic stack of amorphous Ho₂O₃ and monolayer WSe₂, with two interfaces", "formula": "Ho46W12H8O73Se24", "method": "A stack is periodic, with one perfect trigonal prismatic sheet of 12 formula units between the two faces of a film of the insulator. The film was melted and quenched alone by the learned potential PET-MAD, with every mass set to 25 u, and four hydrogens on each face, which extra anions balance (two H₂O in an oxide). Restraints kept it within 21 Å, the anions apart, and each hydrogen on an anion near its face. That potential, with D3's dispersion, laid the sheet on the film and set the stack's height. Then r²SCAN+rVV10 relaxed its atoms for up to about eight steps at Γ, and r²SCAN at one other k-point lined up the sheet and the film's middle by the potentials at their atoms. The insulator's edges are medians over 6 cells of the glass alone, which PET-MAD quenched and r²SCAN relaxed. They are from PBE0 with 1/ε∞ of exact exchange, in one snapshot of PET-MAD's zero-point and 300 K vibrations. The sheet is cut from the 2H crystal, as r²SCAN+rVV10 relaxes that. Its edges are the free sheet's in HSE06, each moved as spin–orbit coupling moves r²SCAN's. The code is our DFT code, but for the crystal, the spin–orbit shifts and the glass's ε∞, which are VASP's.", "check_against_measurements": {"summary": "This method failed its check, against 20 barriers for holes by photoemission on MoS₂ and WS₂ of one or more layers. A change of insulator was 1.31 eV off (root mean square), where 0.5 was allowed and predicting no change gives 1.28. The values were 1.0 eV off, and the worst, one each of TiO₂ and ZnO, 2.5 eV. Three changes of channel on silica were 0.95 eV off, against 0.57. Six conduction edges by internal photoemission were from 0.4 eV too low to 1.4 eV too high. These figures are from before hydrogen was tethered to the anions in the melt. The channel's gap, which the barrier for electrons subtracts, is unchecked, as are the density, the permittivity and the bonds.", "properties": {}}, "known_limit": "Where our DFT code holds a lanthanide's 4f shell in the core, it uses pslibrary's PAW files with an added f projector. That projector was set by agreement with VASP, so a repeat in VASP isn't wholly independent.", "caveats": ["The barriers rest on the dipoles of the film's faces, which the potential and the assumed amount of hydrogen set, and the standard errors leave that out. The potential feels no long-range field, and nothing keeps a film unpolarised. So a stack's barriers are for the film's middle, between faces whose own can differ by 2 eV. An insulator that is grown on a sheet may meet it quite differently, and its screening of the sheet's gap isn't included.", "A stack has a gap if r²SCAN gives it over 0.3 eV at its one k-point. The others are averaged in, and the mean is unsound if they are the majority.", "The learned potential treated Ho as Y. DFT has Ho with its 4f shell in the core, so the edges leave out any 4f levels.", "By our own rule, a cell is partly crystallised if its cations' strongest Bragg peak is over half a perfect crystal's. Glassy ones have 0.15 to 0.4 of it, and some lie between.", "The hybrid's gaps of these glasses can miss those of real films by about 2 eV either way. Silica's is 9.9 eV against a measured 8.9 (Afanas'ev and Stesmans, 2000).", "The quick quench leaves defects in some films, such as molecules of water, or silicon with under four anions."], "this_stack": {"electron_barrier_ev": 1.97, "hole_barrier_ev": 1.512, "r2scan_gap_at_one_k_point_ev": 2.071}, "mean_of_all_stacks": {"electron_barrier_ev": 2.471, "hole_barrier_ev": 1.01, "percent_with_a_gap": 100.0}, "partly_crystallised": false, "strongest_bragg_peak_of_the_cations": 0.228, "closest_pair_across_without_hydrogen": {"atoms": "Se–O", "angstrom": 2.99}, "hydrogens_on_no_anion": 0, "oxygens_with_two_or_more_hydrogens": 0, "quench_ps": 15.0, "structure_from_learned_potential": {"lattice_angstrom": [[11.424, 0.0, 0.0], [-5.712, 9.894, 0.0], [0.0, 0.0, 26.472]], "sites_fractional": [["W", 0.1556, 0.6727, 0.0671], ["Se", 0.8234, 0.3413, 0.0041], ["Se", 0.8224, 0.3401, 0.1304], ["W", 0.323, 0.0052, 0.0657], ["Se", 0.989, 0.6725, 0.0043], ["Se", 0.9901, 0.6733, 0.1307], ["W", 0.1555, 0.1721, 0.0674], ["Se", 0.8222, 0.8393, 0.0047], ["Se", 0.8245, 0.8413, 0.1307], ["W", 0.3231, 0.5079, 0.0677], ["Se", 0.9895, 0.1733, 0.0048], ["Se", 0.9874, 0.1747, 0.1292], ["W", 0.4903, 0.8403, 0.0674], ["Se", 0.1573, 0.5068, 0.0043], ["Se", 0.156, 0.5073, 0.1303], ["W", 0.4905, 0.3415, 0.0672], ["Se", 0.1551, 0.006, 0.004], ["Se", 0.1576, 0.0032, 0.1286], ["W", 0.6568, 0.6738, 0.0681], ["Se", 0.3223, 0.3399, 0.0053], ["Se", 0.3227, 0.3401, 0.1301], ["W", 0.8218, 0.0063, 0.0674], ["Se", 0.4908, 0.6735, 0.0051], ["Se", 0.4896, 0.674, 0.1306], ["W", 0.6574, 0.1737, 0.0667], ["Se", 0.3235, 0.8382, 0.0037], ["Se", 0.3226, 0.8399, 0.129], ["W", 0.8236, 0.5071, 0.0677], ["Se", 0.4907, 0.175, 0.0039], ["Se", 0.4879, 0.1722, 0.1279], ["W", 0.9891, 0.8384, 0.0672], ["Se", 0.6573, 0.5082, 0.0049], ["Se", 0.6565, 0.5063, 0.1308], ["W", 0.9894, 0.3418, 0.0671], ["Se", 0.6564, 0.0063, 0.0042], ["Se", 0.656, 0.0076, 0.1303], ["O", 0.6802, 0.5877, 0.3224], ["O", 0.9595, 0.1777, 0.7731], ["O", 0.7165, 0.3693, 0.7361], ["Ho", 0.4938, 0.2912, 0.7379], ["Ho", 0.2211, 0.9692, 0.7821], ["Ho", 0.4024, 0.9084, 0.5158], ["Ho", 0.945, 0.3681, 0.3293], ["O", 0.5653, 0.3287, 0.3674], ["Ho", 0.4577, 0.2589, 0.5031], ["Ho", 0.7007, 0.9589, 0.6631], ["O", 0.4342, 0.0911, 0.5503], ["O", 0.1597, 0.786, 0.3371], ["Ho", 0.8287, 0.252, 0.744], ["Ho", 0.9012, 0.9707, 0.2632], ["O", 0.4265, 0.4528, 0.4557], ["Ho", 0.6407, 0.1911, 0.5952], ["O", 0.4373, 0.5368, 0.5722], ["O", 0.5878, 0.3614, 0.5677], ["O", 0.301, 0.1835, 0.7768], ["O", 0.6654, 0.7326, 0.4281], ["Ho", 0.3437, 0.2049, 0.3543], ["O", 0.9824, 0.8284, 0.2584], ["Ho", 0.9819, 0.854, 0.6878], ["Ho", 0.8828, 0.7772, 0.4658], ["O", 0.1916, 0.5076, 0.6037], ["O", 0.1361, 0.4611, 0.2745], ["O", 0.7147, 0.219, 0.3328], ["Ho", 0.6551, 0.373, 0.2932], ["O", 0.7697, 0.8044, 0.717], ["O", 0.8432, 0.8809, 0.3374], ["Ho", 0.7837, 0.4613, 0.5291], ["O", 0.8198, 0.0877, 0.425], ["O", 0.6377, 0.5196, 0.6574], ["Ho", 0.2605, 0.6516, 0.3114], ["O", 0.1035, 0.2295, 0.4483], ["O", 0.0141, 0.2403, 0.5561], ["Ho", 0.6176, 0.7475, 0.3271], ["O", 0.5667, 0.7338, 0.6477], ["O", 0.591, 0.4996, 0.7807], ["Ho", 0.8241, 0.4985, 0.6699], ["Ho", 0.5414, 0.6334, 0.5018], ["Ho", 0.0585, 0.5997, 0.4382], ["O", 0.3479, 0.7677, 0.6929], ["O", 0.0239, 0.9479, 0.4225], ["Ho", 0.147, 0.6702, 0.7299], ["Ho", 0.7215, 0.7021, 0.6084], ["Ho", 0.8295, 0.9375, 0.7817], ["O", 0.3335, 0.1214, 0.4329], ["O", 0.1343, 0.5341, 0.3736], ["O", 0.4654, 0.0706, 0.7761], ["O", 0.7878, 0.1834, 0.6594], ["O", 0.9633, 0.1762, 0.3025], ["Ho", 0.6349, 0.5219, 0.404], ["O", 0.472, 0.1947, 0.6586], ["Ho", 0.6259, 0.9136, 0.4313], ["Ho", 0.9329, 0.2576, 0.479], ["O", 0.1446, 0.0618, 0.3195], ["Ho", 0.3751, 0.7002, 0.6175], ["O", 0.1931, 0.8839, 0.7089], ["O", 0.7969, 0.7404, 0.8255], ["O", 0.8674, 0.6336, 0.4081], ["O", 0.8943, 0.3739, 0.4182], ["O", 0.3544, 0.8467, 0.2552], ["Ho", 0.9928, 0.0856, 0.3755], ["Ho", 0.34, 0.9724, 0.6434], ["O", 0.8712, 0.4982, 0.3011], ["O", 0.2517, 0.789, 0.7955], ["Ho", 0.5747, 0.0233, 0.2922], ["O", 0.6262, 0.874, 0.8404], ["Ho", 0.4678, 0.8574, 0.7716], ["O", 0.6462, 0.3894, 0.4625], ["O", 0.9094, 0.6919, 0.6242], ["O", 0.273, 0.2375, 0.5488], ["Ho", 0.2582, 0.4526, 0.4088], ["Ho", 0.9972, 0.3419, 0.6306], ["O", 0.4086, 0.3162, 0.2744], ["Ho", 0.5794, 0.646, 0.8395], ["Ho", 0.1484, 0.2158, 0.7373], ["O", 0.1436, 0.9644, 0.623], ["O", 0.9947, 0.4478, 0.7018], ["O", 0.5381, 0.9674, 0.6156], ["Ho", 0.3366, 0.93, 0.3938], ["Ho", 0.0511, 0.0811, 0.5936], ["O", 0.2119, 0.2963, 0.3565], ["O", 0.6727, 0.9012, 0.2677], ["O", 0.7303, 0.6587, 0.5282], ["O", 0.0852, 0.2086, 0.6597], ["O", 0.8456, 0.4059, 0.6017], ["O", 0.9425, 0.6623, 0.7298], ["O", 0.9662, 0.6465, 0.5053], ["Ho", 0.6757, 0.2406, 0.4157], ["Ho", 0.1789, 0.2976, 0.2764], ["Ho", 0.1556, 0.0867, 0.4761], ["Ho", 0.1977, 0.9363, 0.2756], ["O", 0.8568, 0.923, 0.6235], ["Ho", 0.547, 0.6035, 0.7154], ["Ho", 0.2232, 0.4081, 0.5394], ["O", 0.6813, 0.9987, 0.7433], ["O", 0.4696, 0.6708, 0.7764], ["O", 0.5223, 0.8108, 0.5044], ["Ho", 0.438, 0.3578, 0.6209], ["O", 0.0207, 0.927, 0.5275], ["O", 0.4011, 0.5944, 0.3455], ["O", 0.5083, 0.8772, 0.3594], ["O", 0.4903, 0.5249, 0.9023], ["O", 0.877, 0.417, 0.8149], ["O", 0.0405, 0.9872, 0.7554], ["O", 0.1146, 0.1191, 0.2248], ["O", 0.3938, 0.0536, 0.3238], ["O", 0.2374, 0.8047, 0.4596], ["Ho", 0.9122, 0.7033, 0.3268], ["O", 0.2662, 0.8043, 0.5834], ["O", 0.522, 0.0305, 0.4447], ["Ho", 0.8036, 0.5624, 0.7918], ["O", 0.1432, 0.4796, 0.4783], ["O", 0.3796, 0.3849, 0.6993], ["Ho", 0.0698, 0.7871, 0.568], ["O", 0.749, 0.2478, 0.5152], ["O", 0.604, 0.1972, 0.2399], ["H", 0.5819, 0.1895, 0.2045], ["H", 0.1152, 0.131, 0.1888], ["H", 0.3634, 0.8267, 0.2204], ["H", 0.3958, 0.2598, 0.2454], ["H", 0.6443, 0.9235, 0.8715], ["H", 0.9322, 0.4184, 0.8425], ["H", 0.5085, 0.1121, 0.8076], ["H", 0.4267, 0.4446, 0.9196]]}, "structure_after_r2scan": {"lattice_angstrom": [[11.424, 0.0, 0.0], [-5.712, 9.894, 0.0], [0.0, 0.0, 26.472]], "sites_fractional": [["W", 0.1236, 0.6902, 0.0607], ["Se", 0.7901, 0.3579, 0.9976], ["Se", 0.7909, 0.3572, 0.1242], ["W", 0.2904, 0.0235, 0.0602], ["Se", 0.9564, 0.6894, 0.9977], ["Se", 0.9577, 0.691, 0.1242], ["W", 0.1239, 0.1898, 0.0606], ["Se", 0.7897, 0.856, 0.9975], ["Se", 0.7916, 0.8577, 0.124], ["W", 0.2906, 0.5243, 0.0607], ["Se", 0.9569, 0.1905, 0.9975], ["Se", 0.9554, 0.1912, 0.1224], ["W", 0.4571, 0.8567, 0.0609], ["Se", 0.1244, 0.5246, 0.9974], ["Se", 0.1237, 0.524, 0.1239], ["W", 0.458, 0.3584, 0.0609], ["Se", 0.1238, 0.0234, 0.9971], ["Se", 0.1244, 0.0225, 0.1232], ["W", 0.6237, 0.69, 0.0611], ["Se", 0.2908, 0.3573, 0.9979], ["Se", 0.2899, 0.357, 0.1239], ["W", 0.7894, 0.0228, 0.0604], ["Se", 0.4579, 0.6905, 0.9976], ["Se", 0.4568, 0.6902, 0.1243], ["W", 0.6244, 0.1905, 0.0608], ["Se", 0.2907, 0.8565, 0.9975], ["Se", 0.2901, 0.8572, 0.1238], ["W", 0.7904, 0.5239, 0.0614], ["Se", 0.4579, 0.1916, 0.9977], ["Se", 0.4566, 0.1902, 0.1235], ["W", 0.9574, 0.8567, 0.0605], ["Se", 0.6249, 0.5244, 0.998], ["Se", 0.624, 0.524, 0.1246], ["W", 0.9573, 0.3587, 0.0603], ["Se", 0.6231, 0.0232, 0.9976], ["Se", 0.6238, 0.0234, 0.124], ["O", 0.6874, 0.5811, 0.3272], ["O", 0.964, 0.1673, 0.7706], ["O", 0.7265, 0.3674, 0.7345], ["Ho", 0.5038, 0.2904, 0.7362], ["Ho", 0.2344, 0.965, 0.7792], ["Ho", 0.4205, 0.9074, 0.5213], ["Ho", 0.9544, 0.3614, 0.3353], ["O", 0.5717, 0.32, 0.3718], ["Ho", 0.4668, 0.2557, 0.5059], ["Ho", 0.7104, 0.9568, 0.6603], ["O", 0.4407, 0.0885, 0.5533], ["O", 0.1679, 0.775, 0.3462], ["Ho", 0.8371, 0.2479, 0.7422], ["Ho", 0.9164, 0.9663, 0.2718], ["O", 0.4372, 0.447, 0.4588], ["Ho", 0.6513, 0.1919, 0.5966], ["O", 0.4454, 0.5318, 0.5735], ["O", 0.6, 0.3587, 0.5688], ["O", 0.3111, 0.1778, 0.774], ["O", 0.6743, 0.728, 0.4306], ["Ho", 0.3525, 0.1941, 0.3572], ["O", 0.9926, 0.8208, 0.2647], ["Ho", 0.9946, 0.8489, 0.687], ["Ho", 0.8931, 0.7737, 0.4669], ["O", 0.2017, 0.5031, 0.6056], ["O", 0.1466, 0.4507, 0.2815], ["O", 0.7207, 0.2113, 0.3374], ["Ho", 0.6626, 0.3609, 0.2989], ["O", 0.7827, 0.795, 0.7144], ["O", 0.8565, 0.8743, 0.3454], ["Ho", 0.7949, 0.4588, 0.5307], ["O", 0.8338, 0.0823, 0.4307], ["O", 0.6521, 0.518, 0.6566], ["Ho", 0.271, 0.6392, 0.3179], ["O", 0.1129, 0.2233, 0.4535], ["O", 0.0251, 0.2385, 0.5586], ["Ho", 0.6313, 0.7449, 0.3348], ["O", 0.5795, 0.7322, 0.6463], ["O", 0.602, 0.4968, 0.7792], ["Ho", 0.8363, 0.4968, 0.6696], ["Ho", 0.5517, 0.6286, 0.5043], ["Ho", 0.0726, 0.5981, 0.4409], ["O", 0.3608, 0.7599, 0.6936], ["O", 0.043, 0.9448, 0.4247], ["Ho", 0.1585, 0.6676, 0.728], ["Ho", 0.7372, 0.7021, 0.6092], ["Ho", 0.8371, 0.9293, 0.7784], ["O", 0.3464, 0.1144, 0.4359], ["O", 0.1435, 0.5229, 0.3782], ["O", 0.4733, 0.0623, 0.7736], ["O", 0.7961, 0.1803, 0.6593], ["O", 0.9715, 0.1716, 0.3126], ["Ho", 0.6403, 0.5138, 0.408], ["O", 0.4836, 0.1942, 0.6582], ["Ho", 0.6393, 0.9107, 0.4364], ["Ho", 0.944, 0.2561, 0.4826], ["O", 0.1565, 0.0647, 0.313], ["Ho", 0.3847, 0.6955, 0.6185], ["O", 0.2052, 0.8787, 0.7068], ["O", 0.8073, 0.734, 0.8225], ["O", 0.8716, 0.6256, 0.4116], ["O", 0.9041, 0.3692, 0.4217], ["O", 0.3624, 0.8363, 0.2614], ["Ho", 0.0005, 0.0821, 0.3826], ["Ho", 0.3505, 0.9749, 0.6417], ["O", 0.8774, 0.4887, 0.3071], ["O", 0.2617, 0.7835, 0.7926], ["Ho", 0.5841, 0.0161, 0.2983], ["O", 0.6433, 0.8695, 0.8366], ["Ho", 0.4781, 0.851, 0.7682], ["O", 0.6554, 0.384, 0.4655], ["O", 0.9231, 0.6895, 0.6236], ["O", 0.2844, 0.2357, 0.5512], ["Ho", 0.2672, 0.4424, 0.4133], ["Ho", 0.0067, 0.3373, 0.6317], ["O", 0.419, 0.3086, 0.2793], ["Ho", 0.5926, 0.6432, 0.8361], ["Ho", 0.1527, 0.2051, 0.7372], ["O", 0.1544, 0.9623, 0.6226], ["O", 0.0019, 0.4411, 0.7024], ["O", 0.5479, 0.9658, 0.6135], ["Ho", 0.3538, 0.9254, 0.4008], ["Ho", 0.0621, 0.0788, 0.5946], ["O", 0.2217, 0.2829, 0.3631], ["O", 0.688, 0.899, 0.2759], ["O", 0.7402, 0.6548, 0.5293], ["O", 0.0941, 0.2045, 0.6603], ["O", 0.8571, 0.4023, 0.6022], ["O", 0.955, 0.6587, 0.7287], ["O", 0.9764, 0.6448, 0.5061], ["Ho", 0.6856, 0.2369, 0.4207], ["Ho", 0.1827, 0.2825, 0.2827], ["Ho", 0.1692, 0.0821, 0.4789], ["Ho", 0.2055, 0.9149, 0.2852], ["O", 0.8685, 0.9218, 0.6233], ["Ho", 0.5623, 0.6026, 0.7135], ["Ho", 0.2324, 0.4033, 0.5418], ["O", 0.6897, 0.9884, 0.7399], ["O", 0.4856, 0.6691, 0.7744], ["O", 0.5377, 0.8076, 0.508], ["Ho", 0.4503, 0.3581, 0.621], ["O", 0.0307, 0.9232, 0.5287], ["O", 0.4122, 0.5897, 0.353], ["O", 0.5224, 0.8749, 0.3655], ["O", 0.4933, 0.5285, 0.901], ["O", 0.8802, 0.4078, 0.8138], ["O", 0.0514, 0.982, 0.7537], ["O", 0.0805, 0.1316, 0.2213], ["O", 0.3992, 0.0405, 0.3295], ["O", 0.254, 0.7982, 0.4654], ["Ho", 0.9128, 0.6896, 0.3315], ["O", 0.277, 0.8012, 0.5855], ["O", 0.5366, 0.0267, 0.4503], ["Ho", 0.8134, 0.5561, 0.7897], ["O", 0.1509, 0.4731, 0.481], ["O", 0.3962, 0.3855, 0.6982], ["Ho", 0.0823, 0.7851, 0.5679], ["O", 0.7583, 0.2451, 0.5167], ["O", 0.6027, 0.1852, 0.2445], ["H", 0.5753, 0.1755, 0.2098], ["H", 0.0519, 0.1646, 0.1931], ["H", 0.3742, 0.8143, 0.2273], ["H", 0.4069, 0.2499, 0.2511], ["H", 0.6662, 0.9214, 0.8674], ["H", 0.9363, 0.4099, 0.8413], ["H", 0.5177, 0.1058, 0.8047], ["H", 0.4145, 0.4419, 0.9067]]}, "definitions": "The barrier for holes is the channel's valence edge less the insulator's, and that for electrons is the insulator's conduction edge less the channel's. By our own rule, the glass's valence edge passes over one filled level for every 20 anions, which in oxides usually puts it 0.2 to 0.7 eV under the highest, and with nitrogen can put it further. Its conduction edge passes over up to as many empty levels that are spread over fewer than ten atoms.", "run_times": ["r²SCAN and HSE06 on the channel in our DFT code, 2 runs (3 to 12 atoms): 24 to 45 s each on 16 vCPUs (AMD EPYC, Intel Xeon).", "melt, quench and vibrations of the glass with PET-MAD, 6 runs (95 atoms): 888 to 1,069 s each on 4 vCPUs (Intel Xeon).", "r²SCAN relaxation of the glass in our DFT code, 6 runs (95 atoms): 86 to 418 s each on 16 vCPUs (AMD EPYC).", "levels of the glass in our DFT code, once with HSE06 and twice with dielectric-dependent PBE0, 6 runs (95 atoms): 182 to 625 s each on 16 vCPUs (AMD EPYC, Intel Xeon).", "melt and quench of the film with PET-MAD, 16 runs (127 atoms): 2,087 to 2,541 s each on 4 vCPUs (AMD EPYC).", "relaxation of the sheet on the film with PET-MAD and D3, 16 runs (163 atoms): 475 to 734 s each on 4 vCPUs (AMD EPYC).", "r²SCAN+rVV10 relaxation of the stack in our DFT code, 16 runs (163 atoms): 100 to 213 s each on 16 vCPUs (AMD EPYC, Intel Xeon)."]}